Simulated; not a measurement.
{"formula": "Zr4IrAu", "space_group": "F-43m", "property": "orbital make-up of the electronic states", "method": {"name": "r²SCAN, with Löwdin's projections of the states", "program": "our DFT code", "known_error": "In our tests on 61 crystals, our DFT code and VASP agreed within 0.05 eV on a centre and 1 point on a share nine times in ten, but another choice of orbitals often changes a share by 10 to 60% of itself, and typically moves a centre by 0.1 eV, or by 0.3 for an early metal's d and 0.7 for a metal's p."}, "notes": ["Our DFT code projects the states on free atoms' orbitals, made orthogonal by Löwdin's method, and our own script averages over energy, so counts and shares are approximate.", "A shell's centre is the mean energy of the middle 80% of its filled states, over all its element's atoms, and its marks are the means around their 10% and 90% points. Its count includes its share of the bonds, so a formally empty shell has one too.", "Energies are from the Fermi level, and states are counted down to −12 eV, or −17 for Zr 4d. A shell may have gaps between its marks, so its centre is a mean and needn't be a level. Weight in a distant band can pull a mark far out, and the centre too.", "Densities of states are of both spins, and are converged to about 5%, except beside narrow peaks and in dips. Those at the Fermi level are averaged over about 0.1 eV, so beside a steep edge they take in its tail.", "The rest of the states lies in shells that aren't named, such as most elements' outer s, or in no orbital, as between the atoms. Most metals' empty p shells aren't projected on, so their neighbours' counts and shares take in part of that weight.", "These states are calculated without spin–orbit coupling, which would split Au 5d and Ir 5d."], "caution": "The crystal's structure or ground state is in some doubt; see the notes after the results.", "values": {"filled_shells": {"Zr 4d": {"electrons_per_atom": 3.0, "centre_eV": -2.07, "lower_mark_eV": -4.8, "upper_mark_eV": -0.3}, "Ir 5d": {"electrons_per_atom": 7.9, "centre_eV": -3.52, "lower_mark_eV": -4.4, "upper_mark_eV": -2.1}, "Au 5d": {"electrons_per_atom": 9.5, "centre_eV": -5.29, "lower_mark_eV": -6.0, "upper_mark_eV": -4.2}}, "states_at_the_fermi_level_per_eV_per_atom": 0.76, "mean_states_per_eV_per_atom_in_ranges_from_the_fermi_level": {"−1.5 to 0 eV": 0.82, "−0.3 to 0 eV": 0.9, "0 to 0.3 eV": 0.73, "0 to 1.5 eV": 1.14}, "shares_at_the_fermi_level_percent": {"Zr 4d": 74, "Ir 5d": 4, "Au 5d": 2, "the rest": 20}, "states_at_the_fermi_level_per_eV_per_atom_of_its_element": {"Zr 4d": 0.85, "Ir 5d": 0.17, "Au 5d": 0.1}}, "structure": {"cell": {"a": 12.619}, "sites": [["Zr", "16e", 0.1139, 0.1139, 0.1139], ["Zr", "24f", 0.3119, 0, 0], ["Zr", "24g", 0.5649, 0.25, 0.25], ["Ir", "16e", 0.8973, 0.8973, 0.8973], ["Au", "16e", 0.3396, 0.3396, 0.3396]], "relaxed_in": "r²SCAN", "starting_structure": "a calculated one from the Alexandria database"}, "ground_state": {"method": "r²SCAN", "program": "our DFT code", "energy_above_hull_meV_per_atom": 31, "magnetic_order": "ferromagnetic"}, "notes_on_the_results": {"notes": ["Within 1.5 eV of the Fermi level the density of states, per eV and atom and averaged over about 0.1 eV, is highest (1.55) at +1.05 eV. Within 1.5 eV of the Fermi level it is lowest (0.50) at −0.70 eV.", "The remaining notes are on the crystal's structure and ground state.", "DFT often gives a metal weak moments that the real one lacks, so this one's may not be real."]}, "run_times": {"this_property": ["Our DFT code, r²SCAN single point with density of states (24 atoms, 5×5×5 k-mesh, 9×9×9 k-mesh for the density of states, spin-polarised): 5.2 min on 16 vCPUs (Intel Xeon)."]}}